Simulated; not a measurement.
{"molecule": "IrS", "what": "The cross section and rate for the ionisation of iridium monosulfide by electrons, with its polarisability, in the gas", "formula": "IrS", "about": "Each species is calculated as one molecule in vacuum, in its lowest form found. Molecules are chosen to fill series, and some have never been made.", "series": ["The ions of MS, in the gas", "The ions of IrSₙ, in the gas"], "method": {"structure": "The lowest form found of the neutral, a quartet, from starts that the learned potential OrbMol-v2 proposed. It was relaxed in ωB97X-D3(BJ), in PySCF.", "cross_section": "The binary-encounter-Bethe (BEB) model of Kim and Rudd (Phys. Rev. A 50, 3954), a formula with no fitted constant, on the binding and kinetic energies of Hartree–Fock orbitals from PySCF 2.15.1. Those are in def2-TZVP. The level with the largest share (94%) of the orbital that ωB97X-D3(BJ)'s ion lacks is moved to ωB97M-V's vertical ionisation energy, as is any that lies above that, and the others keep Hartree–Fock's energies, which are often too deep. The rates depend strongly on those levels, so they're rougher than the peak. It's the total over all the ions that a collision gives, but leaves out excitation followed by autoionisation. Orbitals of like energies are listed together. Atoms beyond Ne have that basis uncontracted, and SBKJC core potentials, after Huo and Kim (Chem. Phys. Lett. 319, 576). Ionisation from those cores is left out.", "on_G₀W₀'s_levels": "The same sum, on ωB97X-D3(BJ)'s orbitals in that basis, with their binding energies from PySCF's G₀W₀ (density-fitted, by analytic continuation), and with no level moved. Each estimates a band of the photoelectron spectrum, without spin–orbit coupling, though beyond about 20 eV a real band often breaks up into satellites. Levels that DFT puts deeper than 40 eV only keep DFT's energies, and are marked so. A level's make-up is Löwdin's, in the free atoms' orbitals. Each spin has levels of its own, which only roughly stand for the ion's multiplets.", "dipole_and_polarisability": "ωB97M-V without its VV10 term, in PySCF, with all electrons in x2c-TZVPPall and diffuse functions. The polarisability is the electronic part alone, from the dipole in small static fields."}, "checks_against_measurements": ["On 1 measured peak cross section of a transition metal's compound, BEB on Hartree–Fock's levels is off by 0.30 Å² (2.0%), but that is too few to judge. BEB on G₀W₀'s levels is off by 9.7%.", "The rates, and the cross sections away from the peak, aren't checked.", "On 23 measured first photoelectron bands of transition metals' compounds (mostly closed shells), G₀W₀ is off by a mean of 0.25 eV (2.6%) and at most 0.7 eV, which passes the limit of 5% that was set beforehand. Their deeper levels aren't checked.", "On 16 measured polarisabilities (of hydrides, halides, three metallocenes and OsO4), ωB97M-V is off by a mean of 0.31 Å³ (3.6%), which passes the limit of 6% that was set beforehand, as do its trends. It had no case like this one, so this counts as unchecked."], "vertical_ionisation_energy_eV": {"ωB97M-V": 8.77, "PBE0-D3(BJ)": 8.74, "r²SCAN-D4": 8.86, "B2GP-PLYP-D3(BJ)": 8.89, "CCSD(T)": 8.85}, "Hartree–Fock_orbitals_[binding_eV,kinetic_eV,electrons]": [[8.9, 30.0, 1, "moved to the ionisation energy"], [9.7, 23.5, 1], [9.9, 28.7, 2], [10.1, 28.1, 2], [11.4, 58.6, 1], [12.9, 60.2, 1], [13.1, 35.9, 1], [13.8, 61.1, 1], [14.1, 45.2, 1], [14.9, 50.7, 2], [23.5, 16.8, 1], [25.2, 15.3, 1], [65.1, 60.6, 3], [69.7, 59.9, 3], [113.2, 46.1, 1], [116.6, 45.4, 1]], "BEB_cross_section_Å²": {"10 eV": 0.152, "12 eV": 1.09, "15 eV": 2.62, "20 eV": 4.96, "30 eV": 7.69, "50 eV": 9.53, "70 eV": 9.68, "100 eV": 9.2, "200 eV": 7.14, "500 eV": 4.15, "1000 eV": 2.51}, "its_peak": {"eV": 63, "Å²": 9.71}, "BEB_rate_coefficient_for_Maxwellian_electrons_m³_per_s": {"kT = 2 eV": {"value": 5e-16, "with_the_methods'_highest_and_lowest_ionisation_energies": [4.9e-16, 5e-16]}, "kT = 3 eV": {"value": 3.4e-15, "with_the_methods'_highest_and_lowest_ionisation_energies": [3.4e-15, 3.5e-15]}, "kT = 5 eV": {"value": 1.9e-14, "with_the_methods'_highest_and_lowest_ionisation_energies": [1.9e-14, 1.9e-14]}, "kT = 10 eV": {"value": 8.2e-14, "with_the_methods'_highest_and_lowest_ionisation_energies": [8.2e-14, 8.2e-14]}}, "on_G₀W₀'s_levels": {"G₀W₀_levels_[binding_eV,kinetic_eV,electrons,make-up]": [[8.5, 29.7, 1, "49% Ir 6s, 35% Ir 5d"], [9.0, 36.9, 2, "64% S 3p, 34% Ir 5d"], [9.2, 57.2, 1, "100% Ir 5d"], [9.5, 29.1, 1, "51% Ir 6s, 30% Ir 5d"], [10.2, 58.3, 1, "100% Ir 5d"], [10.6, 33.6, 2, "51% Ir 5d, 47% S 3p"], [10.9, 59.2, 1, "100% Ir 5d"], [12.2, 34.8, 1, "52% S 3p, 36% Ir 5d"], [12.4, 40.9, 2, "65% Ir 5d, 35% S 3p"], [13.0, 38.3, 1, "46% S 3p, 44% Ir 5d"], [20.7, 16.0, 1, "83% S 3s"], [21.8, 15.2, 1, "86% S 3s"], [59.1, 60.8, 3, "100% Ir 5p", "DFT's"], [60.9, 60.5, 3, "100% Ir 5p", "DFT's"], [103.2, 46.8, 2, "99% Ir 5s", "DFT's"]], "BEB_cross_section_Å²": {"10 eV": 0.385, "12 eV": 1.45, "15 eV": 3.4, "20 eV": 5.97, "30 eV": 9.0, "50 eV": 10.9, "70 eV": 11.1, "100 eV": 10.5, "200 eV": 8.1, "500 eV": 4.68, "1000 eV": 2.82}, "its_peak": {"eV": 64, "Å²": 11.1}, "BEB_rate_coefficient_for_Maxwellian_electrons_m³_per_s": {"kT = 2 eV": 6.9e-16, "kT = 3 eV": 4.5e-15, "kT = 5 eV": 2.3e-14, "kT = 10 eV": 9.8e-14}, "agreement": "Its first level, at 8.51 eV, is 3% below ωB97M-V's vertical ionisation energy without its spin–orbit shift. Its peak is 14% above that on Hartree–Fock's levels, and its rate at kT = 3 eV is 30% above theirs."}, "in_ωB97M-V": {"dipole_moment_D": 2.61, "mean_polarisability_Å³": 9.6}, "atoms_in_ωB97X-D3(BJ)_Å": "Ir 0.000 0.000 0.000; S 0.199 0.519 1.969", "run_times": ["ωB97X-D3(BJ) relaxations of a neutral species, with its vibrations, and its single points in four functionals and with spin–orbit coupling, and its ions at that structure, its Hartree–Fock orbitals and its dipole in small fields, in PySCF (2 atoms): 598 s on 4 vCPUs (AMD EPYC).", "ωB97X-D3(BJ) single points of a neutral and its cation, with the neutral's Hartree–Fock orbitals and G0W0 levels, in PySCF (2 atoms): 18 s on 4 vCPUs (AMD EPYC)."]}